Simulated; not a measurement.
{"formula": "ZnInGaSn", "space_group": "F-43m", "property": "plasma frequency and Fermi velocity", "method": {"name": "r²SCAN", "program": "The DFT code and BoltzTraP2 26.3.1", "known_error": "In our tests on 28 metals, its plasma frequencies missed the measured ones by 13% in the median and were mostly too high, most of all in the magnets Fe and FeSn, at 1.7 and 2.6 times the measured."}, "notes": ["BoltzTraP2 interpolated the bands from 511 irreducible k-points. The sums over the Fermi surface are at 300 K, without spin–orbit coupling. The plasma frequency is Drude's, unscreened. All electrons are taken to have one mean free path λ, which isn't calculated. Correlations that make electrons heavier are left out.", "The remaining notes are on the crystal's structure and ground state.", "r²SCAN puts grey tin, the reference for Sn, about 0.1 eV per atom too far below white tin, the metal (against the real difference in Mehl et al., arXiv:2010.07168). So a metal's formation energy can be about 0.1 eV too high for each Sn atom, as our fit to measured intermetallics also finds, with a wide scatter. That changes its energy above the hull only where elemental Sn is a competing phase."], "structure": {"cell": {"a": 7.054}, "sites": [["Zn", "4a", 0, 0, 0], ["In", "4c", 0.25, 0.25, 0.25], ["Ga", "4b", 0.5, 0.5, 0.5], ["Sn", "4d", 0.75, 0.75, 0.75]], "relaxed_in": "r²SCAN", "starting_structure": "a calculated one from the Alexandria database"}, "values": {"plasma_frequency_eV": 9.68, "rms_fermi_velocity_1e5_m_per_s": 14.0, "resistivity_times_mean_free_path_1e-16_ohm_m2": 7.74}, "ground_state": {"method": "r²SCAN", "program": "dft", "energy_above_hull_meV_per_atom": 205, "magnetic_order": "none"}, "notes_on_the_results": {"notes": ["On their own k-mesh, these sums have 0.40 states per eV and atom at the Fermi level."]}, "run_times": {"this_property": ["r²SCAN single point with band energies, 7 runs (4 atoms, 8×8×8 k-mesh): from 16 s (bands at 45 k-points) to 36 s (bands at 511 k-points) on 4 vCPUs (Intel Xeon), summing to 3.1 min.", "BoltzTraP2, band interpolation and Boltzmann transport, 4 runs (4 atoms, 5 bands): from 7 s (45 irreducible k-points) to 9 s (511 irreducible k-points) on 4 vCPUs (AMD EPYC), summing to 33 s.", "Together these used 15 vCPU-minutes."]}}